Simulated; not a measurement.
{"formula": "NaLa2WO6", "space_group": "P2_1/c", "property": "effective masses", "method": {"name": "r²SCAN+U without spin–orbit coupling or phonons, as the bare bands' conductivity masses, averaged over each edge's carriers at 300 K", "program": "The DFT code and BoltzTraP2 26.3.1"}, "notes": ["A carrier's mass is the harmonic mean over directions.", "The distance to the next band is the least at one k-point, among the states within 0.1 eV of the edge.", "Spin–orbit coupling on its heavy atoms can change the masses markedly.", "The moments are held in their order, which a real crystal may have lost at 300 K. Another order, even of nearly the same energy, can halve or double a heavy mass.", "Values are capped at 50 mₑ. A heavier mass is only rough, and the interpolation's noise can make it far too light.", "These masses can depend strongly on the U, and with the same U two codes differed by a quarter in one of our tests. Real carriers in such a crystal may hop as small polarons, which are left out.", "Coordinates of k are in the reciprocal axes of the conventional cell.", "The remaining notes are on the crystal's structure and ground state.", "The gap in r²SCAN+U may be too narrow, but a U on Mo or W can also open a gap in a crystal that is really a metal.", "The magnetic orders were compared without spin–orbit coupling, which is strong on W, and can change which is lowest.", "r²SCAN+U can choose the wrong magnetic order, or give one to a crystal that really has none.", "A U can give moments to a compound with one d electron that really has none, as it does the metal SrVO₃, and VO₂, whose ions really pair."], "caution": "Some of these results are doubtful; see the notes after them.", "values": {"electron_mass_mₑ": 6.8, "electron_masses_by_direction_mₑ": {"along b": 3.2, "at 23° from the normal to the bc plane": 11, "at 4° from [10−1]": 24}, "electron_density_of_states_mass_mₑ": 8.9, "effective_density_of_conduction_states_at_300_K_per_cm3": 6.7e+20, "conduction_bottom_at": "Γ", "distance_to_the_next_conduction_band_of_its_spin_eV": 0.06, "hole_mass_mₑ": 41, "hole_masses_by_direction_mₑ": {"along b": 32, "at 5° from the normal to the bc plane": 33, "at 5° from c": "over 50"}, "hole_density_of_states_mass_mₑ": 20, "effective_density_of_valence_states_at_300_K_per_cm3": 2.2e+21, "valence_top_at": "near k = (0.33, 0.27, −0.67)", "distance_to_the_next_valence_band_of_its_spin_eV": 2.35}, "structure": {"cell": {"a": 5.694, "b": 5.898, "c": 9.885, "beta": 124.67}, "sites": [["Na", "2a", 0, 0, 0], ["La", "4e", 0.2341, 0.0644, 0.7476], ["W", "2d", 0.5, 0, 0.5], ["O", "4e", 0.1652, 0.1697, 0.453], ["O", "4e", 0.2594, 0.7221, 0.4312], ["O", "4e", 0.3822, 0.0395, 0.2691]], "relaxed_in": "r²SCAN+U (U = 3 eV on W)", "starting_structure": "a calculated one from the Alexandria database"}, "ground_state": {"method": "r²SCAN+U", "program": "dft", "energy_above_hull_meV_per_atom": 8, "magnetic_order": "antiferromagnetic", "kind_of_order_is_decided_in_this_method": false}, "notes_on_the_results": {"notes": ["Holes, whose edge lies at a point near k = (0.33, 0.27, −0.67): 32.4 mₑ along b, 33.3 at 5° from the normal to the bc plane and 79 at 5° from c, with a harmonic mean of 40.7. Their density-of-states mass, with all bands and valleys, is 19.9 mₑ. At the edge's own wavevector, the next band of its spin lies 2.54 eV lower. Among the states within 0.1 eV of the edge, that vertical distance falls to about 2.35 eV.", "HSE06 puts the conduction bottom at zone-boundary point k = (0.5, 0, 0), so the electrons' masses may differ from these.", "The remaining notes are on the crystal's structure and ground state.", "The lowest calculated mixture of competing phases rests on the fitted energy of W, with which that metal's compounds are usually off by 0.1 eV for each of its atoms, and seldom by over 0.3. Alloys and other metal-rich compounds of W are left out in r²SCAN+U, and one of them might lower the mixture.", "The magnetic order is undecided, since the lowest states are too close to rank with confidence.", "The gap depends on the order: in r²SCAN+U and on the same k-points, another state, with a net moment of 1.0 μB per formula unit, has a gap that is 0.26 eV narrower."], "on_the_method": {"known_error": "We have no test on magnets or on bands as narrow as its electrons' and holes', whose masses depend strongly on the functional and the U, and whose real carriers often hop as small polarons."}}, "run_times": {"this_property": ["r²SCAN+U single point with band energies, 5 runs (20 atoms, 150 k-points, spin-polarised): from 39 s (bands at 1 k-point) to 2.3 min (bands at 320 k-points) on 16 vCPUs (Intel Xeon), summing to 6.8 min.", "BoltzTraP2, band interpolation and Boltzmann transport (20 atoms, 8 bands, 369 irreducible k-points): 4 s on 4 vCPUs (AMD EPYC).", "Together these used 1.8 vCPU-hours."]}}